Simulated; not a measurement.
{"formula": "CsCuZrTe2S", "space_group": "Cmcm", "property": "orbital make-up of the electronic states", "method": {"name": "r²SCAN+rVV10, with Löwdin's projections of the states", "program": "our DFT code", "known_error": "In our tests on 61 crystals, our DFT code and VASP agreed within 0.05 eV on a centre and 1 point on a share nine times in ten, but another choice of orbitals often changes a share by 10 to 60% of itself, and typically moves a centre by 0.1 eV, or by 0.3 for an early metal's d and 0.7 for a metal's p."}, "notes": ["Our DFT code projects the states on free atoms' orbitals, made orthogonal by Löwdin's method, and our own script averages over energy, so counts and shares are approximate.", "A shell's centre is the mean energy of the middle 80% of its filled states, over all its element's atoms, and its marks are the means around their 10% and 90% points. Its count includes its share of the bonds, so a formally empty shell has one too.", "Energies are from the valence-band top, and states are counted down to −12 eV, or −17 for Cs 5p, Zr 4d, Te 5s, Te 5p and S 3p. A shell may have gaps between its marks, so its centre is a mean and needn't be a level. Weight in a distant band can pull a mark far out, and the centre too.", "The shares of the highest filled and the lowest empty state are means over any states that are degenerate with them. Those within 0.3 eV can differ, since a flatter band nearby can outweigh that state.", "The rest of the states lies in shells that aren't named, such as most elements' outer s, or in no orbital, as between the atoms. Most metals' empty p shells aren't projected on, so their neighbours' counts and shares take in part of that weight.", "The empty d shell of Cs isn't projected on, so the other atoms' shares take in part of that weight.", "These states are calculated without spin–orbit coupling, which would split Cs 5p and Te 5p, and could mix or swap the make-up of the band edges.", "The remaining notes are on the crystal's structure and ground state.", "r²SCAN+rVV10 puts Cu's and Ag's filled d levels too high, so such a compound's gap is typically 0.6 to 1.1 eV too narrow, and can close."], "structure": {"cell": {"a": 4.011, "b": 16.628, "c": 10.243}, "sites": [["Cs", "4c", 0, 0.2726, 0.25], ["Cu", "4c", 0, 0.5254, 0.25], ["Zr", "4a", 0, 0, 0], ["Te", "8f", 0, 0.3782, 0.5532], ["S", "4c", 0, 0.9537, 0.25]], "relaxed_in": "r²SCAN+rVV10", "starting_structure": "a calculated one from the Open Quantum Materials Database"}, "values": {"filled_shells": {"Cs 5p": {"electrons_per_atom": 6.0, "centre_eV": -9.2, "lower_mark_eV": -9.7, "upper_mark_eV": -8.8}, "Cu 3d": {"electrons_per_atom": 9.7, "centre_eV": -2.67, "lower_mark_eV": -4.0, "upper_mark_eV": -1.2}, "Zr 4d": {"electrons_per_atom": 2.8, "centre_eV": -3.29, "lower_mark_eV": null, "upper_mark_eV": -1.3}, "Te 5s": {"electrons_per_atom": 1.8, "centre_eV": -11.38, "lower_mark_eV": -11.8, "upper_mark_eV": -8.6}, "Te 5p": {"electrons_per_atom": 4.7, "centre_eV": -2.76, "lower_mark_eV": -4.5, "upper_mark_eV": -1.0}, "S 3p": {"electrons_per_atom": 4.9, "centre_eV": -3.84, "lower_mark_eV": -5.4, "upper_mark_eV": -1.1}}, "shares_within_0.3_eV_of_the_valence_band_top_percent": {"Te 5p": 49, "Cu 3d": 22, "S 3p": 19, "Zr 4d": 7, "the rest": 2}, "shares_within_0.3_eV_of_the_conduction_band_bottom_percent": {"Zr 4d": 73, "Te 5p": 16, "Cu 3d": 3, "S 3p": 1, "Te 5s": 1, "the rest": 7}, "shares_of_the_highest_filled_state_percent": {"Te 5p": 54, "S 3p": 23, "Cu 3d": 21, "the rest": 1}, "shares_of_the_lowest_empty_state_percent": {"Zr 4d": 76, "Te 5p": 8, "Cu 3d": 4, "S 3p": 2, "the rest": 10}}, "ground_state": {"method": "r²SCAN+rVV10", "program": "our DFT code", "energy_above_hull_meV_per_atom": 28, "magnetic_order": "none"}, "notes_on_the_results": {"notes": ["Part of Zr 4d lies far down, among the s bands, which pull its lower mark down to −8.3 eV, so that isn't given as a value.", "The highest energy at which Cs 5p holds most of the states is −8.79 eV, and the next band begins 2.80 eV above that.", "The remaining notes are on the crystal's structure and ground state.", "Spin–orbit coupling takes the ground state's density of states at the Fermi level from 0.00 to 0.02 per eV per atom."]}, "run_times": {"this_property": ["Our DFT code, r²SCAN+rVV10 single point with density of states (12 atoms, 324 k-points, 1,176-point k-mesh for the density of states): 97 s on 16 vCPUs (Intel Xeon)."]}}